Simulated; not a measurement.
{"formula": "C18H14CuN8", "space_group": "P-1", "property": "band gap", "method": {"name": "HSE06, without phonons or spin–orbit coupling", "program": "dft", "known_error": "In our tests on 44 magnetic insulators of 3d metals, HSE06 missed the measured gap, mostly an edge of absorption, by 0.7 eV on average, and was usually too wide."}, "notes": ["The least direct gap is taken within one spin.", "Excitations within a partly filled d shell can absorb light far below this gap.", "Coordinates of k are in the reciprocal axes of the conventional cell.", "The remaining notes are on the crystal's structure and ground state.", "r²SCAN+rVV10 can choose the wrong magnetic order, or give one to a crystal that really has none."], "caution": "The crystal's structure or ground state is in some doubt; see the notes after the results.", "values": {"band_gap_eV": 3.99, "gap_type": "indirect, but nearly direct", "valence_top_at": "zone-boundary point k = (0.5, 0.5, −0.5)", "conduction_bottom_at": "Γ", "least_direct_gap_eV": 4.02, "least_direct_gap_at": "zone-boundary point k = (0, 0.5, 0)", "sizes_of_the_largest_moments_within_atomic_spheres_μB": {"Cu": 0.76}}, "structure": {"cell": {"a": 6.805, "b": 7.316, "c": 9.614, "alpha": 106.85, "beta": 105.08, "gamma": 95.49}, "sites": [["Cu", "1a", 0, 0, 0], ["C", "2i", 0.1962, 0.6362, 0.8927], ["C", "2i", 0.2005, 0.1882, 0.3321], ["C", "2i", 0.2349, 0.3255, 0.8718], ["C", "2i", 0.2729, 0.726, 0.3841], ["C", "2i", 0.2785, 0.6219, 0.2465], ["C", "2i", 0.3543, 0.2497, 0.4703], ["C", "2i", 0.4268, 0.074, 0.2021], ["C", "2i", 0.411, 0.8693, 0.6642], ["C", "2i", 0.4437, 0.7793, 0.5249], ["N", "2i", 0.1303, 0.7779, 0.9298], ["N", "2i", 0.206, 0.1734, 0.8873], ["N", "2i", 0.2343, 0.1007, 0.1992], ["N", "2i", 0.277, 0.4873, 0.8454], ["H", "2i", 0.0433, 0.2084, 0.3247], ["H", "2i", 0.1318, 0.7786, 0.3957], ["H", "2i", 0.1455, 0.5932, 0.1476], ["H", "2i", 0.3159, 0.3185, 0.5734], ["H", "2i", 0.2607, 0.9011, 0.6703], ["H", "2i", 0.45, 0.0019, 0.0941], ["H", "2i", 0.4128, 0.5624, 0.227]], "relaxed_in": "r²SCAN+rVV10", "starting_structure": "a measured one from the Crystallography Open Database"}, "ground_state": {"method": "r²SCAN+rVV10", "program": "dft", "energy_above_hull_meV_per_atom": 297, "band_gap_eV": 1.91, "magnetic_order": "ferromagnetic", "kind_of_order_is_decided_in_this_method": false}, "notes_on_the_results": {"notes": ["Both edges belong to the minority spin.", "The remaining notes are on the crystal's structure and ground state.", "Its volume ends 8% smaller and its cell's a ends 6% shorter than in the measured structure from which it began. The calculation leaves out thermal and zero-point expansion.", "The magnetic order is undecided, since the lowest states are too close to rank with confidence."]}, "run_times": {"this_property": ["HSE06 single point with band energies (41 atoms, 18 k-points, bands at 6 k-points, spin-polarised): 49 s on 16 vCPUs (AMD EPYC)."]}}